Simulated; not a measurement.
{"material": "amorphous Al₀.₉Sc₀.₁O₁.₅ on 4H-SiC", "family": "amorphous insulators on GaN and silicon carbide", "design": {"channel": "4H-SiC", "host": "Al", "guest": "Sc", "share": 0.1, "nitrogen": 0}, "what": "one periodic stack of amorphous Al₀.₉Sc₀.₁O₁.₅ and 4H-SiC(0001), with two interfaces", "formula": "Al41Sc5C120H24O81Si120", "method": "Quenched from the melt with the learned potential PET-MAD, and partly relaxed in r²SCAN with the channel's inner planes held. The barriers use this stack's line-up, HSE06 edges for the channel, and dielectric-dependent PBE0 edges for the vibrating glass. The channel is two mirrored halves, whose backs are capped with hydrogen and face each other across a gap.", "check_against_measurements": {"summary": "Barriers for holes were compared with 18 photoemission values from three groups, mostly of simple oxides on GaN. A change of insulator within one group's values was 0.63 eV off, against 1.03 eV for predicting no change, but among the metal oxides alone it was hardly better than predicting no change. Barriers for electrons failed the same check (1.6 eV off, no better than no change), and oxynitrides, the interface's own dipole and the other properties are unchecked.", "properties": {"barrier for holes": {"bar": "missed, with an error in a change of 0.63 eV, where 0.5 was allowed and predicting no change gives 1.03", "least_change_taken_as_resolved": "0.65 eV"}}, "failed": {"barrier for electrons": "an error in a change of 1.63 eV, against a bar of 0.50 and 1.60 for predicting no change"}}, "known_limit": "Against 12 measured cases on GaN and SiC, ten of this method's conduction edges were within about 0.8 eV, as often high as low. MgO's was about 3 eV too low, and that of an oxide of Al and Ti 1.5 eV too high. So a change in the barrier for electrons between insulators was no better than predicting none.", "caveats": ["By our own rule, a cell is partly crystallised if its cations' strongest Bragg peak is over half a perfect crystal's. Glassy ones have 0.15 to 0.4 of it, and some lie between.", "The hybrid's gaps of these glasses can miss those of real films by about 2 eV either way. Silica's is 9.9 eV against a measured 8.9 (Afanas'ev and Stesmans, 2000), and MgO's barriers on GaN are 2.3 eV for holes and 0.1 for electrons, against a measured 1.2 and 2.8 (Supardan and colleagues, 2019)."], "against_photoemission": "This very pair wasn't compared. In the check's Al₂O₃ on 4H-SiC, the insulator's conduction edge over the channel's valence edge is 0.82 eV below one group's measured value, and the barrier for holes is 0.71 eV above one group's measured value. This design may miss by another amount.", "quench_ps": 14.1, "partly_crystallised": false, "strongest_bragg_peak_of_the_cations": 0.194, "barriers_ev": {"electrons": 1.801, "holes": 2.063}, "r2scan_gap_at_one_k_point_ev": 2.727, "largest_force_left_ev_angstrom": 0.111, "structure_from_learned_potential": {"lattice_angstrom": [[9.228, 5.328, 0.0], [-9.228, 5.328, 0.0], [0.0, 0.0, 44.689]], "sites_fractional": [["Si", 0.0107, 0.5043, 0.6127], ["Si", 0.1639, 0.8338, 0.6143], ["Si", 0.0028, 0.0021, 0.6131], ["Si", 0.169, 0.3336, 0.6123], ["Si", 0.3361, 0.6734, 0.6132], ["Si", 0.3337, 0.1737, 0.6131], ["Si", 0.5048, 0.5021, 0.6134], ["Si", 0.6642, 0.8324, 0.6133], ["Si", 0.5073, 0.0022, 0.6132], ["Si", 0.6679, 0.3354, 0.6124], ["Si", 0.8361, 0.6663, 0.6143], ["Si", 0.8375, 0.1705, 0.6128], ["C", 0.1703, 0.6722, 0.5988], ["C", 0.3352, 0.0025, 0.6018], ["C", 0.1674, 0.1677, 0.5982], ["C", 0.337, 0.504, 0.6004], ["C", 0.5017, 0.8351, 0.5983], ["C", 0.5023, 0.3357, 0.5985], ["C", 0.6709, 0.6686, 0.5997], ["C", 0.8334, 0.0005, 0.6003], ["C", 0.67, 0.17, 0.599], ["C", 0.8387, 0.5017, 0.6004], ["C", 0.9995, 0.8334, 0.5995], ["C", 0.0037, 0.3359, 0.5985], ["Si", 0.1672, 0.6678, 0.5567], ["Si", 0.3334, 0.0002, 0.5577], ["Si", 0.1667, 0.1667, 0.5565], ["Si", 0.3341, 0.5009, 0.5573], ["Si", 0.5002, 0.8335, 0.5565], ["Si", 0.5001, 0.3336, 0.5566], ["Si", 0.6676, 0.6671, 0.5571], ["Si", 0.8331, 0.9999, 0.5573], ["Si", 0.6671, 0.1672, 0.5567], ["Si", 0.8343, 0.5005, 0.5571], ["Si", 0.9996, 0.833, 0.557], ["Si", 0.0004, 0.3337, 0.5565], ["C", 0.1667, 0.5, 0.5429], ["C", 0.3333, 0.8333, 0.5429], ["C", 0.1667, 1.0, 0.5429], ["C", 0.3333, 0.3333, 0.5429], ["C", 0.5, 0.6667, 0.5429], ["C", 0.5, 0.1667, 0.5429], ["C", 0.6667, 0.5, 0.5429], ["C", 0.8333, 0.8333, 0.5429], ["C", 0.6667, 1.0, 0.5429], ["C", 0.8333, 0.3333, 0.5429], ["C", 0.0, 0.6667, 0.5429], ["C", 0.0, 0.1667, 0.5429], ["Si", 0.1667, 0.5, 0.5005], ["Si", 0.3333, 0.8333, 0.5005], ["Si", 0.1667, 1.0, 0.5005], ["Si", 0.3333, 0.3333, 0.5005], ["Si", 0.5, 0.6667, 0.5005], ["Si", 0.5, 0.1667, 0.5005], ["Si", 0.6667, 0.5, 0.5005], ["Si", 0.8333, 0.8333, 0.5005], ["Si", 0.6667, 1.0, 0.5005], ["Si", 0.8333, 0.3333, 0.5005], ["Si", 0.0, 0.6667, 0.5005], ["Si", 0.0, 0.1667, 0.5005], ["C", 0.1667, 0.6667, 0.4864], ["C", 0.3333, 0.0, 0.4864], ["C", 0.1667, 0.1667, 0.4864], ["C", 0.3333, 0.5, 0.4864], ["C", 0.5, 0.8333, 0.4864], ["C", 0.5, 0.3333, 0.4864], ["C", 0.6667, 0.6667, 0.4864], ["C", 0.8333, 0.0, 0.4864], ["C", 0.6667, 0.1667, 0.4864], ["C", 0.8333, 0.5, 0.4864], ["C", 0.0, 0.8333, 0.4864], ["C", 0.0, 0.3333, 0.4864], ["Si", 0.1667, 0.6667, 0.4442], ["Si", 0.3333, 0.0, 0.4442], ["Si", 0.1667, 0.1667, 0.4442], ["Si", 0.3333, 0.5, 0.4442], ["Si", 0.5, 0.8333, 0.4442], ["Si", 0.5, 0.3333, 0.4442], ["Si", 0.6667, 0.6667, 0.4442], ["Si", 0.8333, 0.0, 0.4442], ["Si", 0.6667, 0.1667, 0.4442], ["Si", 0.8333, 0.5, 0.4442], ["Si", 0.0, 0.8333, 0.4442], ["Si", 0.0, 0.3333, 0.4442], ["C", 1.0, 0.5, 0.4302], ["C", 0.1667, 0.8333, 0.4302], ["C", 0.0, 0.0, 0.4302], ["C", 0.1667, 0.3333, 0.4302], ["C", 0.3333, 0.6667, 0.4302], ["C", 0.3333, 0.1667, 0.4302], ["C", 0.5, 0.5, 0.4302], ["C", 0.6667, 0.8333, 0.4302], ["C", 0.5, 1.0, 0.4302], ["C", 0.6667, 0.3333, 0.4302], ["C", 0.8333, 0.6667, 0.4302], ["C", 0.8333, 0.1667, 0.4302], ["Si", 1.0, 0.5, 0.3879], ["Si", 0.1667, 0.8333, 0.3879], ["Si", 0.0, 0.0, 0.3879], ["Si", 0.1667, 0.3333, 0.3879], ["Si", 0.3333, 0.6667, 0.3879], ["Si", 0.3333, 0.1667, 0.3879], ["Si", 0.5, 0.5, 0.3879], ["Si", 0.6667, 0.8333, 0.3879], ["Si", 0.5, 1.0, 0.3879], ["Si", 0.6667, 0.3333, 0.3879], ["Si", 0.8333, 0.6667, 0.3879], ["Si", 0.8333, 0.1667, 0.3879], ["C", 0.1667, 0.6667, 0.3737], ["C", 0.3333, 0.0, 0.3737], ["C", 0.1667, 0.1667, 0.3737], ["C", 0.3333, 0.5, 0.3737], ["C", 0.5, 0.8333, 0.3737], ["C", 0.5, 0.3333, 0.3737], ["C", 0.6667, 0.6667, 0.3737], ["C", 0.8333, 0.0, 0.3737], ["C", 0.6667, 0.1667, 0.3737], ["C", 0.8333, 0.5, 0.3737], ["C", 0.0, 0.8333, 0.3737], ["C", 0.0, 0.3333, 0.3737], ["H", 0.1667, 0.6667, 0.3498], ["H", 0.3333, 0.0, 0.3498], ["H", 0.1667, 0.1667, 0.3498], ["H", 0.3333, 0.5, 0.3498], ["H", 0.5, 0.8333, 0.3498], ["H", 0.5, 0.3333, 0.3498], ["H", 0.6667, 0.6667, 0.3498], ["H", 0.8333, 0.0, 0.3498], ["H", 0.6667, 0.1667, 0.3498], ["H", 0.8333, 0.5, 0.3498], ["H", 0.0, 0.8333, 0.3498], ["H", 0.0, 0.3333, 0.3498], ["Si", 0.0034, 0.5026, 0.9995], ["Si", 0.1667, 0.8434, 0.9956], ["Si", 0.9891, 0.997, 0.9983], ["Si", 0.1677, 0.3371, 0.0003], ["Si", 0.3337, 0.67, 0.002], ["Si", 0.3425, 0.1738, 0.0], ["Si", 0.5026, 0.501, 0.0015], ["Si", 0.6648, 0.8343, 0.9999], ["Si", 0.5011, 0.002, 0.0012], ["Si", 0.6668, 0.3299, 0.0004], ["Si", 0.8309, 0.664, 0.9999], ["Si", 0.832, 0.1706, 0.999], ["C", 0.1674, 0.6742, 0.0128], ["C", 0.3335, 0.0033, 0.0131], ["C", 0.1657, 0.1662, 0.011], ["C", 0.3336, 0.5017, 0.0144], ["C", 0.5001, 0.8341, 0.0146], ["C", 0.5035, 0.3365, 0.0155], ["C", 0.6671, 0.6693, 0.0143], ["C", 0.8297, 0.002, 0.0138], ["C", 0.6669, 0.166, 0.0151], ["C", 0.8347, 0.4994, 0.0132], ["C", 0.9983, 0.8351, 0.0124], ["C", 0.0015, 0.3349, 0.0139], ["Si", 0.1665, 0.6688, 0.0558], ["Si", 0.3329, 0.0003, 0.0559], ["Si", 0.166, 0.1661, 0.0556], ["Si", 0.333, 0.5001, 0.0568], ["Si", 0.5003, 0.8335, 0.0568], ["Si", 0.5008, 0.3336, 0.057], ["Si", 0.667, 0.6674, 0.0565], ["Si", 0.8326, 0.0002, 0.0561], ["Si", 0.6669, 0.1665, 0.0567], ["Si", 0.8337, 0.4998, 0.056], ["Si", 0.0001, 0.8338, 0.0555], ["Si", 0.0001, 0.3335, 0.0562], ["C", 0.1667, 0.5, 0.0703], ["C", 0.3333, 0.8333, 0.0703], ["C", 0.1667, 1.0, 0.0703], ["C", 0.3333, 0.3333, 0.0703], ["C", 0.5, 0.6667, 0.0703], ["C", 0.5, 0.1667, 0.0703], ["C", 0.6667, 0.5, 0.0703], ["C", 0.8333, 0.8333, 0.0703], ["C", 0.6667, 1.0, 0.0703], ["C", 0.8333, 0.3333, 0.0703], ["C", 0.0, 0.6667, 0.0703], ["C", 0.0, 0.1667, 0.0703], ["Si", 0.1667, 0.5, 0.1127], ["Si", 0.3333, 0.8333, 0.1127], ["Si", 0.1667, 1.0, 0.1127], ["Si", 0.3333, 0.3333, 0.1127], ["Si", 0.5, 0.6667, 0.1127], ["Si", 0.5, 0.1667, 0.1127], ["Si", 0.6667, 0.5, 0.1127], ["Si", 0.8333, 0.8333, 0.1127], ["Si", 0.6667, 1.0, 0.1127], ["Si", 0.8333, 0.3333, 0.1127], ["Si", 0.0, 0.6667, 0.1127], ["Si", 0.0, 0.1667, 0.1127], ["C", 0.1667, 0.6667, 0.1268], ["C", 0.3333, 0.0, 0.1268], ["C", 0.1667, 0.1667, 0.1268], ["C", 0.3333, 0.5, 0.1268], ["C", 0.5, 0.8333, 0.1268], ["C", 0.5, 0.3333, 0.1268], ["C", 0.6667, 0.6667, 0.1268], ["C", 0.8333, 0.0, 0.1268], ["C", 0.6667, 0.1667, 0.1268], ["C", 0.8333, 0.5, 0.1268], ["C", 0.0, 0.8333, 0.1268], ["C", 0.0, 0.3333, 0.1268], ["Si", 0.1667, 0.6667, 0.169], ["Si", 0.3333, 0.0, 0.169], ["Si", 0.1667, 0.1667, 0.169], ["Si", 0.3333, 0.5, 0.169], ["Si", 0.5, 0.8333, 0.169], ["Si", 0.5, 0.3333, 0.169], ["Si", 0.6667, 0.6667, 0.169], ["Si", 0.8333, 0.0, 0.169], ["Si", 0.6667, 0.1667, 0.169], ["Si", 0.8333, 0.5, 0.169], ["Si", 0.0, 0.8333, 0.169], ["Si", 0.0, 0.3333, 0.169], ["C", 1.0, 0.5, 0.183], ["C", 0.1667, 0.8333, 0.183], ["C", 0.0, 0.0, 0.183], ["C", 0.1667, 0.3333, 0.183], ["C", 0.3333, 0.6667, 0.183], ["C", 0.3333, 0.1667, 0.183], ["C", 0.5, 0.5, 0.183], ["C", 0.6667, 0.8333, 0.183], ["C", 0.5, 1.0, 0.183], ["C", 0.6667, 0.3333, 0.183], ["C", 0.8333, 0.6667, 0.183], ["C", 0.8333, 0.1667, 0.183], ["Si", 1.0, 0.5, 0.2254], ["Si", 0.1667, 0.8333, 0.2254], ["Si", 0.0, 0.0, 0.2254], ["Si", 0.1667, 0.3333, 0.2254], ["Si", 0.3333, 0.6667, 0.2254], ["Si", 0.3333, 0.1667, 0.2254], ["Si", 0.5, 0.5, 0.2254], ["Si", 0.6667, 0.8333, 0.2254], ["Si", 0.5, 1.0, 0.2254], ["Si", 0.6667, 0.3333, 0.2254], ["Si", 0.8333, 0.6667, 0.2254], ["Si", 0.8333, 0.1667, 0.2254], ["C", 0.1667, 0.6667, 0.2395], ["C", 0.3333, 0.0, 0.2395], ["C", 0.1667, 0.1667, 0.2395], ["C", 0.3333, 0.5, 0.2395], ["C", 0.5, 0.8333, 0.2395], ["C", 0.5, 0.3333, 0.2395], ["C", 0.6667, 0.6667, 0.2395], ["C", 0.8333, 0.0, 0.2395], ["C", 0.6667, 0.1667, 0.2395], ["C", 0.8333, 0.5, 0.2395], ["C", 0.0, 0.8333, 0.2395], ["C", 0.0, 0.3333, 0.2395], ["H", 0.1667, 0.6667, 0.2634], ["H", 0.3333, 0.0, 0.2634], ["H", 0.1667, 0.1667, 0.2634], ["H", 0.3333, 0.5, 0.2634], ["H", 0.5, 0.8333, 0.2634], ["H", 0.5, 0.3333, 0.2634], ["H", 0.6667, 0.6667, 0.2634], ["H", 0.8333, 0.0, 0.2634], ["H", 0.6667, 0.1667, 0.2634], ["H", 0.8333, 0.5, 0.2634], ["H", 0.0, 0.8333, 0.2634], ["H", 0.0, 0.3333, 0.2634], ["Al", 0.0419, 0.3031, 0.735], ["O", 0.3259, 0.9779, 0.7436], ["Al", 0.3775, 0.41, 0.8754], ["O", 0.433, 0.9879, 0.8578], ["O", 0.1961, 0.5795, 0.7059], ["O", 0.0192, 0.0034, 0.6492], ["Al", 0.5183, 0.4104, 0.7276], ["Al", 0.7879, 0.2835, 0.8211], ["O", 0.0992, 0.6844, 0.7617], ["O", 0.6582, 0.3072, 0.9649], ["O", 0.8344, 0.1808, 0.9632], ["O", 0.5571, 0.3048, 0.749], ["O", 0.3765, 0.1828, 0.8044], ["O", 0.946, 0.9786, 0.9618], ["O", 0.8568, 0.005, 0.803], ["Al", 0.1785, 0.9415, 0.9217], ["O", 0.8657, 0.2291, 0.7902], ["O", 0.5042, 0.5944, 0.8645], ["Al", 0.8324, 0.5142, 0.6799], ["O", 0.1421, 0.0168, 0.8439], ["O", 0.9106, 0.252, 0.845], ["Al", 0.3323, 0.0141, 0.7048], ["O", 0.1747, 0.0281, 0.6944], ["O", 0.336, 0.6992, 0.6498], ["O", 0.6499, 0.8286, 0.9622], ["O", 0.1815, 0.1321, 0.9233], ["O", 0.6052, 0.0317, 0.7604], ["Al", 0.0031, 0.337, 0.6694], ["Al", 0.5653, 0.5547, 0.7893], ["Al", 0.492, 0.9621, 0.8233], ["O", 0.376, 0.0624, 0.9167], ["Al", 0.4257, 0.6626, 0.8375], ["O", 0.5627, 0.8404, 0.8236], ["O", 0.6588, 0.3382, 0.6495], ["Al", 0.1794, 0.5177, 0.9469], ["Al", 0.8004, 0.5856, 0.8239], ["O", 0.6834, 0.6785, 0.916], ["O", 0.8495, 0.1874, 0.6494], ["Al", 0.5013, 0.3298, 0.6711], ["O", 0.1858, 0.5395, 0.9089], ["O", 0.7097, 0.8716, 0.7496], ["O", 0.3349, 0.2069, 0.6493], ["Al", 0.2508, 0.1884, 0.83], ["Al", 0.7432, 0.8554, 0.8238], ["O", 0.8517, 0.4607, 0.8071], ["O", 0.5381, 0.0004, 0.6491], ["O", 0.4081, 0.5475, 0.8059], ["O", 0.6846, 0.3067, 0.8532], ["O", 0.6355, 0.8117, 0.6499], ["O", 0.8371, 0.6587, 0.6523], ["O", 0.0263, 0.5013, 0.9636], ["O", 0.3753, 0.3384, 0.6993], ["O", 0.8141, 0.658, 0.9636], ["Al", 0.6945, 0.6871, 0.8763], ["O", 0.1556, 0.3226, 0.6489], ["O", 0.4939, 0.1707, 0.6918], ["O", 0.223, 0.4193, 0.7508], ["O", 0.9412, 0.1763, 0.9102], ["Al", 0.0514, 0.5759, 0.7286], ["O", 0.1537, 0.2556, 0.8067], ["O", 0.6116, 0.3749, 0.9141], ["Al", 0.8179, 0.9603, 0.7183], ["O", 0.1371, 0.8141, 0.6513], ["Al", 0.8179, 0.2277, 0.9264], ["Al", 0.0313, 0.5871, 0.7978], ["Sc", 0.6742, 0.1671, 0.6799], ["O", 0.4409, 0.8313, 0.9102], ["O", 0.5111, 0.5429, 0.7499], ["Al", 0.231, 0.4357, 0.7911], ["O", 0.4954, 0.6989, 0.7014], ["Sc", 0.4807, 0.1355, 0.7716], ["O", 0.3397, 0.6717, 0.9636], ["O", 0.918, 0.1159, 0.741], ["O", 0.1803, 0.817, 0.8925], ["O", 0.0709, 0.2609, 0.6975], ["O", 0.3856, 0.7437, 0.7507], ["O", 0.3728, 0.2031, 0.9635], ["O", 0.877, 0.3836, 0.9025], ["O", 0.7694, 0.5762, 0.8654], ["O", 0.3428, 0.86, 0.6913], ["O", 0.3967, 0.4209, 0.9147], ["Al", 0.2825, 0.822, 0.7654], ["O", 0.1419, 0.5182, 0.8043], ["Al", 0.1872, 0.6926, 0.6749], ["Sc", 0.0378, 0.3507, 0.8803], ["O", 0.9606, 0.4043, 0.7413], ["Al", 0.8303, 0.7951, 0.9407], ["Al", 0.296, 0.2913, 0.9421], ["O", 0.0027, 0.6565, 0.6974], ["Al", 0.0213, 0.876, 0.6756], ["O", 0.7788, 0.8542, 0.8609], ["Al", 0.999, 0.0603, 0.9234], ["Al", 0.4942, 0.8385, 0.6735], ["Al", 0.9687, 0.1863, 0.815], ["Al", 0.202, 0.2142, 0.6791], ["O", 0.4074, 0.2878, 0.8553], ["O", 0.2939, 0.6871, 0.8546], ["O", 0.6113, 0.4443, 0.8106], ["O", 0.7279, 0.7002, 0.8061], ["Al", 0.5774, 0.5041, 0.9309], ["O", 0.4962, 0.4903, 0.9653], ["O", 0.0082, 0.7093, 0.8222], ["Sc", 0.1833, 0.8649, 0.8446], ["O", 0.3305, 0.8868, 0.802], ["O", 0.9707, 0.885, 0.914], ["Sc", 0.6554, 0.6741, 0.6795], ["Al", 0.4769, 0.0062, 0.8953], ["Al", 0.3501, 0.5843, 0.7291], ["Al", 0.7436, 0.4131, 0.8854], ["O", 0.043, 0.5119, 0.6496], ["O", 0.6532, 0.9759, 0.7011], ["Al", 0.5574, 0.8795, 0.7373], ["O", 0.4992, 0.9891, 0.9646], ["O", 0.8546, 0.3609, 0.6874], ["Al", 0.7826, 0.0583, 0.7709], ["O", 0.2006, 0.3414, 0.8643], ["O", 0.6353, 0.1311, 0.9151], ["O", 0.5215, 0.4983, 0.6499], ["O", 0.1662, 0.8651, 0.9595], ["O", 0.661, 0.4887, 0.6971], ["Al", 0.4953, 0.837, 0.9476], ["Al", 0.2672, 0.7113, 0.8918], ["Al", 0.5287, 0.1964, 0.9378], ["O", 0.1883, 0.3579, 0.9618], ["O", 0.8574, 0.8481, 0.6961], ["O", 0.599, 0.148, 0.8114], ["Al", 0.531, 0.276, 0.83]]}, "structure_after_r2scan": {"lattice_angstrom": [[9.228, 5.328, 0.0], [-9.228, 5.328, 0.0], [0.0, 0.0, 44.689]], "sites_fractional": [["Si", 0.008, 0.5005, 0.6129], ["Si", 0.1616, 0.8303, 0.6143], ["Si", 0.0007, 0.9987, 0.6135], ["Si", 0.1664, 0.3299, 0.6127], ["Si", 0.3331, 0.6696, 0.6132], ["Si", 0.331, 0.1697, 0.6132], ["Si", 0.5017, 0.4979, 0.6138], ["Si", 0.6615, 0.8287, 0.6136], ["Si", 0.5048, 0.9982, 0.6135], ["Si", 0.6649, 0.3313, 0.6126], ["Si", 0.8335, 0.6628, 0.6144], ["Si", 0.8352, 0.1668, 0.6131], ["C", 0.1674, 0.6685, 0.5988], ["C", 0.3332, 0.9993, 0.6019], ["C", 0.165, 0.1645, 0.5983], ["C", 0.3342, 0.5003, 0.6006], ["C", 0.4993, 0.8315, 0.5983], ["C", 0.4996, 0.3321, 0.5985], ["C", 0.6679, 0.6649, 0.5999], ["C", 0.8314, 0.9969, 0.6005], ["C", 0.6677, 0.1665, 0.5992], ["C", 0.8358, 0.4978, 0.6005], ["C", 0.9974, 0.8304, 0.5995], ["C", 0.0014, 0.3324, 0.5986], ["Si", 0.167, 0.6675, 0.5568], ["Si", 0.3333, 1.0, 0.5579], ["Si", 0.1665, 0.1665, 0.5567], ["Si", 0.334, 0.5006, 0.5575], ["Si", 0.5, 0.8331, 0.5567], ["Si", 0.4999, 0.3333, 0.5568], ["Si", 0.6675, 0.6669, 0.5573], ["Si", 0.8329, 0.9995, 0.5575], ["Si", 0.6669, 0.1669, 0.557], ["Si", 0.8342, 0.5001, 0.5574], ["Si", 0.9994, 0.8327, 0.5572], ["Si", 0.0003, 0.3334, 0.5567], ["C", 0.1667, 0.5, 0.5429], ["C", 0.3333, 0.8333, 0.5429], ["C", 0.1667, 1.0, 0.5429], ["C", 0.3333, 0.3333, 0.5429], ["C", 0.5, 0.6667, 0.5429], ["C", 0.5, 0.1667, 0.5429], ["C", 0.6667, 0.5, 0.5429], ["C", 0.8333, 0.8333, 0.5429], ["C", 0.6667, 1.0, 0.5429], ["C", 0.8333, 0.3333, 0.5429], ["C", 0.0, 0.6667, 0.5429], ["C", 0.0, 0.1667, 0.5429], ["Si", 0.1667, 0.5, 0.5005], ["Si", 0.3333, 0.8333, 0.5005], ["Si", 0.1667, 1.0, 0.5005], ["Si", 0.3333, 0.3333, 0.5005], ["Si", 0.5, 0.6667, 0.5005], ["Si", 0.5, 0.1667, 0.5005], ["Si", 0.6667, 0.5, 0.5005], ["Si", 0.8333, 0.8333, 0.5005], ["Si", 0.6667, 1.0, 0.5005], ["Si", 0.8333, 0.3333, 0.5005], ["Si", 0.0, 0.6667, 0.5005], ["Si", 0.0, 0.1667, 0.5005], ["C", 0.1667, 0.6667, 0.4864], ["C", 0.3333, 0.0, 0.4864], ["C", 0.1667, 0.1667, 0.4864], ["C", 0.3333, 0.5, 0.4864], ["C", 0.5, 0.8333, 0.4864], ["C", 0.5, 0.3333, 0.4864], ["C", 0.6667, 0.6667, 0.4864], ["C", 0.8333, 0.0, 0.4864], ["C", 0.6667, 0.1667, 0.4864], ["C", 0.8333, 0.5, 0.4864], ["C", 0.0, 0.8333, 0.4864], ["C", 0.0, 0.3333, 0.4864], ["Si", 0.1667, 0.6667, 0.4442], ["Si", 0.3333, 0.0, 0.4442], ["Si", 0.1667, 0.1667, 0.4442], ["Si", 0.3333, 0.5, 0.4442], ["Si", 0.5, 0.8333, 0.4442], ["Si", 0.5, 0.3333, 0.4442], ["Si", 0.6667, 0.6667, 0.4442], ["Si", 0.8333, 0.0, 0.4442], ["Si", 0.6667, 0.1667, 0.4442], ["Si", 0.8333, 0.5, 0.4442], ["Si", 0.0, 0.8333, 0.4442], ["Si", 0.0, 0.3333, 0.4442], ["C", 1.0, 0.5, 0.4302], ["C", 0.1667, 0.8333, 0.4302], ["C", 0.0, 0.0, 0.4302], ["C", 0.1667, 0.3333, 0.4302], ["C", 0.3333, 0.6667, 0.4302], ["C", 0.3333, 0.1667, 0.4302], ["C", 0.5, 0.5, 0.4302], ["C", 0.6667, 0.8333, 0.4302], ["C", 0.5, 1.0, 0.4302], ["C", 0.6667, 0.3333, 0.4302], ["C", 0.8333, 0.6667, 0.4302], ["C", 0.8333, 0.1667, 0.4302], ["Si", 1.0, 0.5, 0.3879], ["Si", 0.1667, 0.8333, 0.3879], ["Si", 0.0, 0.0, 0.3879], ["Si", 0.1667, 0.3333, 0.3879], ["Si", 0.3333, 0.6667, 0.3879], ["Si", 0.3333, 0.1667, 0.3879], ["Si", 0.5, 0.5, 0.3879], ["Si", 0.6667, 0.8333, 0.3879], ["Si", 0.5, 1.0, 0.3879], ["Si", 0.6667, 0.3333, 0.3879], ["Si", 0.8333, 0.6667, 0.3879], ["Si", 0.8333, 0.1667, 0.3879], ["C", 0.1667, 0.6667, 0.3737], ["C", 0.3333, 0.0, 0.3737], ["C", 0.1667, 0.1667, 0.3737], ["C", 0.3333, 0.5, 0.3737], ["C", 0.5, 0.8333, 0.3737], ["C", 0.5, 0.3333, 0.3737], ["C", 0.6667, 0.6667, 0.3737], ["C", 0.8333, 0.0, 0.3737], ["C", 0.6667, 0.1667, 0.3737], ["C", 0.8333, 0.5, 0.3737], ["C", 0.0, 0.8333, 0.3737], ["C", 0.0, 0.3333, 0.3737], ["H", 0.1667, 0.6667, 0.3498], ["H", 0.3333, 0.0, 0.3498], ["H", 0.1667, 0.1667, 0.3498], ["H", 0.3333, 0.5, 0.3498], ["H", 0.5, 0.8333, 0.3498], ["H", 0.5, 0.3333, 0.3498], ["H", 0.6667, 0.6667, 0.3498], ["H", 0.8333, 0.0, 0.3498], ["H", 0.6667, 0.1667, 0.3498], ["H", 0.8333, 0.5, 0.3498], ["H", 0.0, 0.8333, 0.3498], ["H", 0.0, 0.3333, 0.3498], ["Si", 0.0011, 0.4998, 0.9994], ["Si", 0.1646, 0.8405, 0.9958], ["Si", 0.9874, 0.994, 0.9983], ["Si", 0.1655, 0.334, 0.0004], ["Si", 0.3312, 0.6666, 0.002], ["Si", 0.3404, 0.1709, 0.0001], ["Si", 0.5007, 0.4983, 0.0014], ["Si", 0.663, 0.8316, 0.9999], ["Si", 0.4991, 0.9991, 0.001], ["Si", 0.6642, 0.3273, 0.0003], ["Si", 0.8293, 0.6616, 0.0], ["Si", 0.8301, 0.1679, 0.999], ["C", 0.1655, 0.6713, 0.0128], ["C", 0.332, 0.0008, 0.0132], ["C", 0.1637, 0.1633, 0.011], ["C", 0.3319, 0.499, 0.0144], ["C", 0.4979, 0.8312, 0.0145], ["C", 0.5014, 0.3341, 0.0155], ["C", 0.6654, 0.6667, 0.0143], ["C", 0.8283, 0.9997, 0.0136], ["C", 0.665, 0.1636, 0.015], ["C", 0.8325, 0.4967, 0.0131], ["C", 0.9967, 0.8326, 0.0126], ["C", 0.9994, 0.3323, 0.0139], ["Si", 0.1663, 0.6686, 0.0556], ["Si", 0.3329, 0.0002, 0.0557], ["Si", 0.1658, 0.1658, 0.0554], ["Si", 0.333, 0.5, 0.0566], ["Si", 0.5002, 0.8333, 0.0566], ["Si", 0.5008, 0.3334, 0.0568], ["Si", 0.6668, 0.6672, 0.0563], ["Si", 0.8322, 1.0, 0.0559], ["Si", 0.6667, 0.1662, 0.0564], ["Si", 0.8335, 0.4995, 0.0558], ["Si", 0.9999, 0.8335, 0.0554], ["Si", 0.9999, 0.3332, 0.0561], ["C", 0.1667, 0.5, 0.0703], ["C", 0.3333, 0.8333, 0.0703], ["C", 0.1667, 1.0, 0.0703], ["C", 0.3333, 0.3333, 0.0703], ["C", 0.5, 0.6667, 0.0703], ["C", 0.5, 0.1667, 0.0703], ["C", 0.6667, 0.5, 0.0703], ["C", 0.8333, 0.8333, 0.0703], ["C", 0.6667, 1.0, 0.0703], ["C", 0.8333, 0.3333, 0.0703], ["C", 0.0, 0.6667, 0.0703], ["C", 0.0, 0.1667, 0.0703], ["Si", 0.1667, 0.5, 0.1127], ["Si", 0.3333, 0.8333, 0.1127], ["Si", 0.1667, 1.0, 0.1127], ["Si", 0.3333, 0.3333, 0.1127], ["Si", 0.5, 0.6667, 0.1127], ["Si", 0.5, 0.1667, 0.1127], ["Si", 0.6667, 0.5, 0.1127], ["Si", 0.8333, 0.8333, 0.1127], ["Si", 0.6667, 1.0, 0.1127], ["Si", 0.8333, 0.3333, 0.1127], ["Si", 0.0, 0.6667, 0.1127], ["Si", 0.0, 0.1667, 0.1127], ["C", 0.1667, 0.6667, 0.1268], ["C", 0.3333, 0.0, 0.1268], ["C", 0.1667, 0.1667, 0.1268], ["C", 0.3333, 0.5, 0.1268], ["C", 0.5, 0.8333, 0.1268], ["C", 0.5, 0.3333, 0.1268], ["C", 0.6667, 0.6667, 0.1268], ["C", 0.8333, 0.0, 0.1268], ["C", 0.6667, 0.1667, 0.1268], ["C", 0.8333, 0.5, 0.1268], ["C", 0.0, 0.8333, 0.1268], ["C", 0.0, 0.3333, 0.1268], ["Si", 0.1667, 0.6667, 0.169], ["Si", 0.3333, 0.0, 0.169], ["Si", 0.1667, 0.1667, 0.169], ["Si", 0.3333, 0.5, 0.169], ["Si", 0.5, 0.8333, 0.169], ["Si", 0.5, 0.3333, 0.169], ["Si", 0.6667, 0.6667, 0.169], ["Si", 0.8333, 0.0, 0.169], ["Si", 0.6667, 0.1667, 0.169], ["Si", 0.8333, 0.5, 0.169], ["Si", 0.0, 0.8333, 0.169], ["Si", 0.0, 0.3333, 0.169], ["C", 1.0, 0.5, 0.183], ["C", 0.1667, 0.8333, 0.183], ["C", 0.0, 0.0, 0.183], ["C", 0.1667, 0.3333, 0.183], ["C", 0.3333, 0.6667, 0.183], ["C", 0.3333, 0.1667, 0.183], ["C", 0.5, 0.5, 0.183], ["C", 0.6667, 0.8333, 0.183], ["C", 0.5, 1.0, 0.183], ["C", 0.6667, 0.3333, 0.183], ["C", 0.8333, 0.6667, 0.183], ["C", 0.8333, 0.1667, 0.183], ["Si", 1.0, 0.5, 0.2254], ["Si", 0.1667, 0.8333, 0.2254], ["Si", 0.0, 0.0, 0.2254], ["Si", 0.1667, 0.3333, 0.2254], ["Si", 0.3333, 0.6667, 0.2254], ["Si", 0.3333, 0.1667, 0.2254], ["Si", 0.5, 0.5, 0.2254], ["Si", 0.6667, 0.8333, 0.2254], ["Si", 0.5, 1.0, 0.2254], ["Si", 0.6667, 0.3333, 0.2254], ["Si", 0.8333, 0.6667, 0.2254], ["Si", 0.8333, 0.1667, 0.2254], ["C", 0.1667, 0.6667, 0.2395], ["C", 0.3333, 0.0, 0.2395], ["C", 0.1667, 0.1667, 0.2395], ["C", 0.3333, 0.5, 0.2395], ["C", 0.5, 0.8333, 0.2395], ["C", 0.5, 0.3333, 0.2395], ["C", 0.6667, 0.6667, 0.2395], ["C", 0.8333, 0.0, 0.2395], ["C", 0.6667, 0.1667, 0.2395], ["C", 0.8333, 0.5, 0.2395], ["C", 0.0, 0.8333, 0.2395], ["C", 0.0, 0.3333, 0.2395], ["H", 0.1667, 0.6667, 0.2634], ["H", 0.3333, 0.0, 0.2634], ["H", 0.1667, 0.1667, 0.2634], ["H", 0.3333, 0.5, 0.2634], ["H", 0.5, 0.8333, 0.2634], ["H", 0.5, 0.3333, 0.2634], ["H", 0.6667, 0.6667, 0.2634], ["H", 0.8333, 0.0, 0.2634], ["H", 0.6667, 0.1667, 0.2634], ["H", 0.8333, 0.5, 0.2634], ["H", 0.0, 0.8333, 0.2634], ["H", 0.0, 0.3333, 0.2634], ["Al", 0.0359, 0.2949, 0.735], ["O", 0.3212, 0.9697, 0.7437], ["Al", 0.3713, 0.401, 0.8753], ["O", 0.4282, 0.9804, 0.858], ["O", 0.1902, 0.5719, 0.7057], ["O", 0.0155, 0.9977, 0.6496], ["Al", 0.5137, 0.4035, 0.7279], ["Al", 0.7823, 0.2744, 0.8209], ["O", 0.0935, 0.6758, 0.7617], ["O", 0.6536, 0.3034, 0.9647], ["O", 0.8322, 0.1767, 0.9632], ["O", 0.5522, 0.2977, 0.7491], ["O", 0.3697, 0.171, 0.8046], ["O", 0.9437, 0.973, 0.9618], ["O", 0.8506, 0.9961, 0.8031], ["Al", 0.1749, 0.9355, 0.9217], ["O", 0.86, 0.2195, 0.7901], ["O", 0.4984, 0.5853, 0.8643], ["Al", 0.8274, 0.5074, 0.6798], ["O", 0.1367, 0.0091, 0.8447], ["O", 0.9046, 0.2433, 0.845], ["Al", 0.3291, 0.0072, 0.7049], ["O", 0.1721, 0.0219, 0.6946], ["O", 0.3318, 0.6941, 0.6498], ["O", 0.6462, 0.8234, 0.9622], ["O", 0.1787, 0.1266, 0.9231], ["O", 0.5996, 0.0216, 0.7605], ["Al", 0.9998, 0.3318, 0.6696], ["Al", 0.5594, 0.5455, 0.7893], ["Al", 0.4859, 0.9531, 0.8234], ["O", 0.3722, 0.0552, 0.9168], ["Al", 0.4183, 0.6526, 0.8375], ["O", 0.5552, 0.8304, 0.8236], ["O", 0.6544, 0.3317, 0.6498], ["Al", 0.1759, 0.5122, 0.947], ["Al", 0.7942, 0.5759, 0.8237], ["O", 0.6799, 0.672, 0.9158], ["O", 0.8463, 0.1834, 0.6496], ["Al", 0.4968, 0.3228, 0.6713], ["O", 0.1814, 0.5322, 0.909], ["O", 0.7044, 0.8621, 0.7495], ["O", 0.3311, 0.2013, 0.6494], ["Al", 0.2448, 0.1792, 0.8301], ["Al", 0.7361, 0.8462, 0.8237], ["O", 0.847, 0.452, 0.8071], ["O", 0.5347, 0.9945, 0.6493], ["O", 0.4022, 0.5379, 0.8061], ["O", 0.6789, 0.2976, 0.853], ["O", 0.6313, 0.8047, 0.6501], ["O", 0.833, 0.6527, 0.6524], ["O", 0.024, 0.4982, 0.9635], ["O", 0.3715, 0.3323, 0.6994], ["O", 0.8129, 0.654, 0.9638], ["Al", 0.689, 0.6794, 0.8762], ["O", 0.1518, 0.3167, 0.6492], ["O", 0.4904, 0.1638, 0.6919], ["O", 0.2169, 0.4112, 0.7508], ["O", 0.938, 0.1704, 0.9102], ["Al", 0.0452, 0.5671, 0.7285], ["O", 0.1479, 0.2467, 0.8067], ["O", 0.606, 0.3682, 0.9139], ["Al", 0.8142, 0.9515, 0.7184], ["O", 0.1326, 0.8076, 0.6513], ["Al", 0.8145, 0.222, 0.9264], ["Al", 0.0264, 0.5783, 0.7977], ["Sc", 0.6704, 0.1607, 0.6797], ["O", 0.4364, 0.8247, 0.9103], ["O", 0.5046, 0.5352, 0.7501], ["Al", 0.2254, 0.4269, 0.7912], ["O", 0.4893, 0.6906, 0.7012], ["Sc", 0.4767, 0.1275, 0.7716], ["O", 0.3358, 0.6666, 0.9637], ["O", 0.9132, 0.1073, 0.7411], ["O", 0.1755, 0.8091, 0.8929], ["O", 0.0663, 0.2541, 0.6976], ["O", 0.3803, 0.7353, 0.7505], ["O", 0.369, 0.1979, 0.9635], ["O", 0.8713, 0.3774, 0.9024], ["O", 0.764, 0.5686, 0.8652], ["O", 0.339, 0.8531, 0.6914], ["O", 0.3921, 0.4144, 0.9145], ["Al", 0.2768, 0.8132, 0.7653], ["O", 0.1371, 0.5098, 0.8044], ["Al", 0.1829, 0.6865, 0.6748], ["Sc", 0.0321, 0.3441, 0.8802], ["O", 0.9541, 0.3955, 0.7412], ["Al", 0.8266, 0.7891, 0.9407], ["Al", 0.2921, 0.2858, 0.9421], ["O", 0.9975, 0.6492, 0.6974], ["Al", 0.0181, 0.8703, 0.6757], ["O", 0.7709, 0.8462, 0.8608], ["Al", 0.9964, 0.0545, 0.9233], ["Al", 0.49, 0.8319, 0.6734], ["Al", 0.963, 0.1775, 0.815], ["Al", 0.1979, 0.2077, 0.6792], ["O", 0.4013, 0.2786, 0.8554], ["O", 0.287, 0.6771, 0.8548], ["O", 0.6048, 0.4345, 0.8106], ["O", 0.7224, 0.6915, 0.8061], ["Al", 0.5728, 0.4981, 0.9309], ["O", 0.4925, 0.4854, 0.9653], ["O", 0.0024, 0.6997, 0.8222], ["Sc", 0.1778, 0.8571, 0.8449], ["O", 0.325, 0.8778, 0.802], ["O", 0.967, 0.8786, 0.9141], ["Sc", 0.6505, 0.6663, 0.6794], ["Al", 0.4734, 0.9998, 0.8953], ["Al", 0.3437, 0.5758, 0.7288], ["Al", 0.7369, 0.4047, 0.8851], ["O", 0.0397, 0.5062, 0.6497], ["O", 0.6499, 0.968, 0.7011], ["Al", 0.5524, 0.8704, 0.7371], ["O", 0.4955, 0.9834, 0.9645], ["O", 0.8496, 0.3543, 0.6874], ["Al", 0.7771, 0.0489, 0.7708], ["O", 0.1947, 0.3343, 0.8643], ["O", 0.6318, 0.1247, 0.9151], ["O", 0.5179, 0.4916, 0.6503], ["O", 0.1629, 0.8612, 0.9597], ["O", 0.656, 0.4813, 0.6972], ["Al", 0.4913, 0.8311, 0.9477], ["Al", 0.2628, 0.7038, 0.8919], ["Al", 0.5247, 0.1903, 0.9378], ["O", 0.1846, 0.3526, 0.9619], ["O", 0.853, 0.8388, 0.6962], ["O", 0.5931, 0.1386, 0.8115], ["Al", 0.5246, 0.2664, 0.83]]}, "definitions": "The barrier for holes is the channel's valence edge less the insulator's, and that for electrons is the insulator's conduction edge less the channel's. By our own rule, the glass's valence edge passes over one filled level for every 20 anions, which in oxides usually puts it 0.2 to 0.7 eV under the highest, and with nitrogen can put it further. Its conduction edge passes over up to as many empty levels that are spread over fewer than ten atoms.", "run_times": ["r²SCAN and HSE06 on the channel's crystal (8 atoms): 8 s on 16 vCPUs (Intel Xeon).", "melt, quench and vibrations of the glass with PET-MAD, 6 runs (125 atoms): 1,288 to 2,532 s each on 4 vCPUs (AMD EPYC, Intel Xeon).", "r²SCAN relaxation of the glass in the DFT code, 6 runs (125 atoms): 91 to 264 s each on 16 vCPUs (AMD EPYC).", "levels of the glass in the DFT code, once with HSE06 and twice with dielectric-dependent PBE0, 6 runs (125 atoms): 146 to 462 s each on 16 vCPUs (AMD EPYC, Intel Xeon).", "melt and quench of the insulator on the channel with PET-MAD, 10 runs (295 atoms): 708 to 4,097 s each on 16 vCPUs (AMD EPYC, Intel Xeon).", "r²SCAN relaxation of the stack in the DFT code, 10 runs (391 atoms): 145 to 469 s each on 16 vCPUs (AMD EPYC, Intel Xeon)."]}